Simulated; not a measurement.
{"formula": "Tl2TiBr6", "space_group": "Fm-3m", "property": "spin–orbit splittings at the band edges", "method": {"name": "r²SCAN with spin–orbit coupling", "program": "dft", "known_error": "In our tests on 11 semiconductors with no atom heavier than tellurium, r²SCAN's split-off energies were typically 5% under the measured ones (in Carrier and Wei, arXiv:cond-mat/0403409), while its gaps are usually too narrow, and its spin splittings have had only one test against measurement (Sakano et al., arXiv:1205.3005)."}, "notes": ["The bands, and so the gap, were made self-consistent with spin–orbit coupling, with no atom moved.", "The crystal has an inversion, which with time reversal keeps every level twofold, so no band's spins are split.", "The remaining notes are on the crystal's structure and ground state.", "The gap of a halide in r²SCAN+rVV10 is typically 25 to 35% too narrow, by our tests."], "structure": {"cell": {"a": 10.218}, "sites": [["Tl", "8c", 0.25, 0.25, 0.25], ["Ti", "4a", 0, 0, 0], ["Br", "24e", 0.2448, 0, 0]], "relaxed_in": "r²SCAN+rVV10", "starting_structure": "a calculated one, made by putting other elements into a structure from the Materials Project or the Crystallography Open Database and relaxing it with the learned potential PET-OMat"}, "values": {"r²SCAN_gap_without_the_coupling_eV": 1.62, "r²SCAN_gap_with_the_coupling_eV": 1.52, "valence_top_at": "Γ", "conduction_bottom_at": "Γ", "valence_spin_splitting_meV": 0, "valence_spin_splitting_coefficient_α_eV_Å": 0, "conduction_split_off_energy_eV": 0.012, "conduction_spin_splitting_meV": 0, "conduction_spin_splitting_coefficient_α_eV_Å": 0}, "ground_state": {"method": "r²SCAN+rVV10", "program": "dft", "energy_above_hull_meV_per_atom": 0, "magnetic_order": "none"}, "notes_on_the_results": {"notes": ["Without the coupling, the conduction edge at Γ is a threefold level. With it, the edge there is twofold, counting spins, and a fourfold level lies 12 meV higher, which is the split-off energy.", "Without the coupling, the valence edge isn't a threefold level that lies clear of the other bands, so it gets no split-off energy."]}, "run_times": {"this_property": ["r²SCAN single point, 2 runs (9 atoms): 3 s (5×5×5 k-mesh) and 5 s (4×4×4 k-mesh) on 4 vCPUs (AMD EPYC).", "r²SCAN single point with band energies, 2 runs (9 atoms, 4×4×4 k-mesh): 4 s (bands at 21 k-points) and 5 s (bands at 5 k-points) on 4 vCPUs (AMD EPYC).", "r²SCAN+SOC single point with band energies (9 atoms, 4×4×4 k-mesh, with a search for the band edges over many further k-points): 6 s on 16 vCPUs (Intel Xeon).", "Together these used 2.7 vCPU-minutes."]}}